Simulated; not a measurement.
{"formula": "RhSnS4", "space_group": "C2/m", "property": "relaxed structure and formation energy", "method": {"name": "r²SCAN+rVV10", "program": "dft", "known_error": "On layered crystals in our tests, it missed measured formation enthalpies by 0.08 eV per atom and volumes by 1.9% on average. Its competing phases and elements may have used any of our builds. Put on one zero, their energies agreed within 0.13 meV per atom in nine of ten, but about one magnetic run in fifty ended in another state."}, "notes": ["A learned potential took the relaxation's first steps, and DFT finished it. No distortion of lower symmetry was looked for, except any that an order of spins or orbitals brings, so the crystal may be unstable against one.", "The values with spin–orbit coupling rest on a further run, with no atom moved. All the others leave it out.", "The hull is built from a list of measured and predicted phases of these elements, in the same method. Most of those were relaxed by a learned potential and then loosely by DFT, which in a few left the potential's cell as it was.", "In our tests the cohesive energies of 22 transition metals missed by 0.4 eV per atom on average, and a compound carries its elements' errors in proportion.", "The states at the Fermi level are averaged over about 0.1 eV.", "A label such as S1 counts that element's sites, in the structure's order.", "The formation energy is relative to fcc Rh, grey Sn and orthorhombic S₈.", "Our list of phases has no other structure of this formula, so none was compared."], "values": {"formation_energy_eV_per_atom": -0.451, "energy_above_hull_meV_per_atom": 104, "cohesive_energy_eV_per_atom": 4.05, "band_gap_eV": 0.0, "states_at_fermi_level_per_eV_per_atom": 0.66, "unenhanced_sommerfeld_coefficient_mJ_per_K2_per_mol_of_atoms": 1.55, "density_g_per_cm3": 4.85, "volume_Å3_per_atom": 19.97, "magnetic_order": "none", "formation_energy_with_spin_orbit_eV_per_atom": -0.449, "band_gap_with_spin_orbit_eV": 0.0, "states_at_fermi_level_with_spin_orbit_per_eV_per_atom": 0.65, "dimensions_of_bonding": 2, "is_polar": false, "nearest_neighbours_Å": {"Rh–S": 2.36, "Sn–S": 2.56}, "neighbours": {"Rh": "6 S (2 at 2.36 and 4 at 2.38 Å) [RhS₆ octahedron, angles 83 to 97°]", "Sn": "6 S at 2.56 Å [SnS₆ octahedron, angles 81 to 99°]", "S1": "1 Rh at 2.36 Å and 2 Sn at 2.56 Å", "S2": "2 Rh at 2.38 Å and 1 Sn at 2.56 Å"}, "shortest_distances_of_other_pairs_Å": {"Rh–Rh": 3.55, "Sn–Sn": 3.55, "Rh–Sn": 3.62}, "lowest_mixture_of_other_formulas": [{"formula": "RhS2", "space_group": "Pnma", "share_of_atoms": 0.5, "formation_energy_eV_per_atom": -0.588, "structure_is_by_analogy": true}, {"formula": "SnS2", "space_group": "P-3m1", "share_of_atoms": 0.5, "formation_energy_eV_per_atom": -0.521, "structure_is_from": "the Materials Project"}], "energy_above_that_mixture_meV_per_atom": 104}, "structure": {"cell": {"a": 10.99, "b": 3.549, "c": 6.312, "beta": 103.25}, "sites": [["Rh", "2a", 0, 0, 0], ["Sn", "2d", 0, 0.5, 0.5], ["S", "4i", 0.1284, 0, 0.3554], ["S", "4i", 0.3804, 0, 0.1]], "relaxed_in": "r²SCAN+rVV10", "before_relaxation": {"source": "a calculated one from the Alexandria database", "space_group": "C2/m", "cell": {"a": 11.34, "b": 3.591, "c": 6.397, "beta": 103.9}, "sites": [["Rh", "2a", 0, 0, 0], ["Sn", "2d", 0, 0.5, 0.5], ["S", "4i", 0.125, 0, 0.3559], ["S", "4i", 0.384, 0, 0.0984]]}}, "notes_on_the_results": {"notes": ["Through its 6 S, Rh shares edges with 2 Rh and 4 Sn. Through its 6 S, Sn shares edges with 4 Rh and 2 Sn.", "The strongest bonds, judged by their lengths, form layers, and the shortest contact between those is S–S at 3.36 Å.", "No lower state came from starting with parallel or opposed spins."]}, "run_times": {"relaxation_and_ground_state": ["The learned potential PET-MAD, first guess at the structure, which DFT may not use (6 atoms): 10 s on 4 vCPUs (AMD EPYC).", "r²SCAN+rVV10 single point, 3 runs (6 atoms): from 8 s (80 k-points, spin-polarised) to 12 s (288 k-points, light settings) on 4 vCPUs, summing to 30 s.", "r²SCAN+rVV10 single point, 7 runs (spin-polarised, light settings): from 5 s (6 atoms, 288 k-points) to 10 s (12 atoms, 144 k-points) on 16 vCPUs (AMD EPYC), summing to 49 s.", "r²SCAN+rVV10 relaxation, 2 runs (6 atoms): 11 s (300 k-points, 8 steps) and 17 s (784 k-points, 6 steps) on 16 vCPUs (AMD EPYC).", "r²SCAN+rVV10 single point with band energies (6 atoms, 432 k-points, bands at 482 k-points): 9 s on 16 vCPUs (AMD EPYC).", "r²SCAN+rVV10 single point with density of states (6 atoms, 192 k-points, 1,536-point k-mesh for the density of states): 9 s on 16 vCPUs (AMD EPYC).", "r²SCAN+rVV10+SOC single point with density of states (6 atoms, 192 k-points, 1,536-point k-mesh for the density of states): 21 s on 16 vCPUs (AMD EPYC).", "Together these used 34 vCPU-minutes."]}}